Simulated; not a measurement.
{"formula": "TlCuTiTe3", "space_group": "P2_1/m", "property": "refractive index and optical absorption", "method": {"name": "r²SCAN with spin–orbit coupling, by independent particles, with the shift that would give HSE06's gap without the coupling, and without excitons, local fields or phonons", "program": "dft"}, "notes": ["Optical spectrum by independent particles, in the DFT code with r²SCAN and spin–orbit coupling, on the structure that r²SCAN+rVV10 relaxed, without excitons, local fields or phonons. Each transition is smeared by 0.1 eV, which limits how well an onset is placed.", "The remaining notes are on the crystal's structure and ground state.", "The ground state's two gaps alone don't show whether spin–orbit coupling has inverted the bands.", "r²SCAN+rVV10 puts Cu's and Ag's filled d levels too high, so such a compound's gap is typically 0.6 to 1.1 eV too narrow, and can close."], "caution": "Some of these results are doubtful; see the notes after them.", "values": {"refractive_index_at_589_nm": null, "onset_of_direct_absorption_at_1_per_μm_eV": null}, "structure": {"cell": {"a": 8.504, "b": 3.973, "c": 10.364, "beta": 112.23}, "sites": [["Tl", "2e", 0.2195, 0.25, 0.2115], ["Cu", "2e", 0.4222, 0.25, 0.8994], ["Ti", "2e", 0.79, 0.25, 0.3255], ["Te", "2e", 0.4247, 0.25, 0.6509], ["Te", "2e", 0.7509, 0.25, 0.0563], ["Te", "2e", 0.9548, 0.25, 0.6222]], "relaxed_in": "r²SCAN+rVV10", "starting_structure": "a calculated one from the Materials Project"}, "ground_state": {"method": "r²SCAN+rVV10", "program": "dft", "energy_above_hull_meV_per_atom": 0, "magnetic_order": "none"}, "notes_on_the_results": {"notes": ["Since the unshifted direct gap with the coupling is so narrow, none of the figures in these notes is given as a value.", "Every transition is moved up by 0.36 eV, which without the coupling would make the least direct gap 0.55 eV, as in HSE06. The coupling narrows r²SCAN's least direct gap by 0.08 eV, to 0.11 eV, which the shift makes 0.47 eV. It narrows r²SCAN's band gap by 0.08 eV, and the same change turns the 0.46 eV in HSE06 into 0.38 eV.", "Averaged over polarisations, absorption reaches 1 per μm (10⁴ cm⁻¹) at 0.47 eV, which is 0.09 eV above the band gap of 0.38 eV, and 10 per μm at 0.55 eV. At 589 nm (2.10 eV) it is 43 per μm.", "Some polarisation reaches 1 per μm at 0.47 eV, and at 0.56 eV all of them do, a spread of 0.08 eV. The first polarisation lies along b and the last at 35° from c, 90° apart.", "Up to 7 eV, the mean ε₂ has peaks of 18 at 0.6 eV and 16 at 2.2 eV.", "With the ions held, the mean permittivity is 24.02 in the static limit, for a long-wave index of 4.90 and a birefringence of 2.233. At 589 nm the mean refractive index is 4.12 (4.26 at 41° from c, 3.97 along b and 4.23 at 18° from a), with a birefringence of 0.295. That photon's energy lies above the direct gap, so the index there is the real part of a complex one, and can change fast with the wavelength. The mean index doesn't rise from 656 nm to 486, where it is 4.30 and 3.30, so it has no Abbe number.", "Sunlight (AM1.5G) offers 67.1 mA/cm² above the band gap of 0.38 eV, of which a film 500 nm thick on a mirror, with no reflection at its front, absorbs 66.8 by direct transitions. With only the radiative loss of a perfect absorber with that gap, the film's efficiency would be 8.7%.", "Without the coupling, by the same functional and shift, absorption would reach 1 per μm at 0.55 eV, which is 0.09 eV above its band gap of 0.46 eV; the spread between polarisations would be 0.15 eV; at 589 nm the absorption would be 39 per μm and the index 4.14; the film's efficiency would be 12.1%.", "The shift exceeds the unshifted direct gap with the coupling, so the strength of the absorption near the edge is uncertain. With the coupling the unshifted direct gap is under 0.15 eV. In this sum one k-point at so narrow a gap stands for its whole cell of the mesh, or is missed, so the absorption near the edge and the permittivity can be out several times over."], "on_the_method": {"known_error": "Our tests don't cover a spectrum that fails its checks."}}, "run_times": {"this_property": ["r²SCAN single point, 2 runs (12 atoms): 13 s (32 k-points) and 26 s (120 k-points) on 4 vCPUs (AMD EPYC).", "r²SCAN single point with band energies, 2 runs (12 atoms, 72 k-points): 16 s (bands at 32 k-points) and 23 s (bands at 143 k-points) on 16 vCPUs (AMD EPYC).", "r²SCAN single point with band energies (12 atoms, 72 k-points, bands at 10 k-points): 19 s on 4 vCPUs (AMD EPYC).", "HSE06 single point with band energies, 4 runs (12 atoms, 48 k-points): from 58 s (bands at 9 k-points) to 98 s (bands at 10 k-points) on 16 vCPUs (AMD EPYC), summing to 5.0 min.", "HSE06 single point (12 atoms, 48 k-points): 3.8 min on 16 vCPUs (AMD EPYC).", "r²SCAN+SOC single point with band energies (12 atoms, 48 k-points, with a search for the band edges over many further k-points): 25 s on 16 vCPUs (AMD EPYC).", "r²SCAN+SOC ground state and band symmetries (12 atoms, 128 k-points): 2.3 min on 16 vCPUs (AMD EPYC).", "r²SCAN+SOC single point with independent-particle optics (12 atoms, 120 k-points, 960-point k-mesh for the optics, 138 empty bands): 36 min on 32 vCPUs (AMD EPYC).", "r²SCAN single point with independent-particle optics (12 atoms, 120 k-points, 960-point k-mesh for the optics, 69 empty bands): 2.8 min on 16 vCPUs (AMD EPYC).", "r²SCAN single point with independent-particle optics (12 atoms, 120 k-points, 69 empty bands): 43 min on 4 vCPUs (AMD EPYC).", "Together these used 26 vCPU-hours."]}}